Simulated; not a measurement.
{"formula": "AuSbAs", "space_group": "P2_13", "property": "orbital make-up of the electronic states", "method": {"name": "r²SCAN, with Löwdin's projections of the states", "program": "our DFT code", "known_error": "In our tests on 61 crystals, our DFT code and VASP agreed within 0.05 eV on a centre and 1 point on a share nine times in ten, but another choice of orbitals often changes a share by 10 to 60% of itself, and typically moves a centre by 0.1 eV, or by 0.3 for an early metal's d and 0.7 for a metal's p."}, "notes": ["Our DFT code projects the states on free atoms' orbitals, made orthogonal by Löwdin's method, and our own script averages over energy, so counts and shares are approximate.", "A shell's centre is the mean energy of the middle 80% of its filled states, over all its element's atoms, and its marks are the means around their 10% and 90% points. Its count includes its share of the bonds, so a formally empty shell has one too.", "Energies are from the Fermi level, and states are counted down to −12 eV, or −17 for Sb 5s, Sb 5p, As 4s and As 4p. A shell may have gaps between its marks, so its centre is a mean and needn't be a level. Weight in a distant band can pull a mark far out, and the centre too.", "Densities of states are of both spins, and are converged to about 5%, except beside narrow peaks and in dips. Those at the Fermi level are averaged over about 0.1 eV, so beside a steep edge they take in its tail.", "The rest of the states lies in shells that aren't named, such as most elements' outer s, or in no orbital, as between the atoms. Most metals' empty p shells aren't projected on, so their neighbours' counts and shares take in part of that weight.", "These states are calculated without spin–orbit coupling, which would split Au 5d and Sb 5p."], "values": {"filled_shells": {"Au 5d": {"electrons_per_atom": 9.5, "centre_eV": -5.48, "lower_mark_eV": -6.6, "upper_mark_eV": -4.0}, "Sb 5s": {"electrons_per_atom": 1.8, "centre_eV": -9.38, "lower_mark_eV": -12.2, "upper_mark_eV": -3.3}, "Sb 5p": {"electrons_per_atom": 3.2, "centre_eV": -3.59, "lower_mark_eV": -7.7, "upper_mark_eV": -0.9}, "As 4s": {"electrons_per_atom": 1.8, "centre_eV": -11.0, "lower_mark_eV": -12.7, "upper_mark_eV": -4.4}, "As 4p": {"electrons_per_atom": 3.6, "centre_eV": -3.47, "lower_mark_eV": -7.1, "upper_mark_eV": -0.8}}, "states_at_the_fermi_level_per_eV_per_atom": 0.47, "mean_states_per_eV_per_atom_in_ranges_from_the_fermi_level": {"−1.5 to 0 eV": 0.4, "−0.3 to 0 eV": 0.45, "0 to 0.3 eV": 0.33, "0 to 1.5 eV": 0.42}, "shares_at_the_fermi_level_percent": {"As 4p": 37, "Sb 5p": 32, "Au 5d": 15, "Sb 5s": 6, "As 4s": 4, "the rest": 6}, "states_at_the_fermi_level_per_eV_per_atom_of_its_element": {"Au 5d": 0.22, "Sb 5s": 0.081, "Sb 5p": 0.45, "As 4s": 0.059, "As 4p": 0.53}}, "structure": {"cell": {"a": 6.493}, "sites": [["Au", "4a", 0.0105, 0.0105, 0.0105], ["Sb", "4a", 0.3808, 0.3808, 0.3808], ["As", "4a", 0.6179, 0.6179, 0.6179]], "relaxed_in": "r²SCAN", "starting_structure": "a calculated one from the Alexandria database"}, "ground_state": {"method": "r²SCAN", "program": "our DFT code", "energy_above_hull_meV_per_atom": 27, "magnetic_order": "none"}, "notes_on_the_results": {"notes": ["Within 1.5 eV of the Fermi level the density of states, per eV and atom and averaged over about 0.1 eV, is highest (0.75) at the lower end of that range. Within 1.5 eV of the Fermi level it is lowest (0.20) at +0.80 eV."]}, "run_times": {"this_property": ["Our DFT code, r²SCAN single point with density of states (12 atoms, 6×6×6 k-mesh, 10×10×10 k-mesh for the density of states): 29 s on 16 vCPUs (AMD EPYC)."]}}